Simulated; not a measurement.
{"material": "amorphous Zn₇₄Mg₂₆ oxide", "nominal_atomic_percent": {"Mg": 13.0, "O": 50.0, "Zn": 37.0}, "how_its_cells_were_made": "The learned potential PET-MAD-S 1.6 cooled 6 melts of about 100 atoms (starting temperature 2400 to 2700 K) at 53 to 59 K/ps, with its pressure corrected to DFT's, to 45% of their starting temperature, and then to 300 K in a few ps. VASP, in r²SCAN+rVV10 without spin, then relaxed each glass's atoms and volume at 0 K. Springs kept the hot anions from pairing. So fast a quench leaves more disorder than a real glass has, and the composition may really crystallise or unmix.", "cell": "Number 2 of 6. One cell's values scatter about the glass's.", "atoms_in_the_cell": {"Mg": 13, "O": 50, "Zn": 37}, "structure": {"method": "A learned potential's quench, last relaxed in r²SCAN+rVV10 by our DFT code.", "cubic_cell_side_angstrom": 10.607, "positions_angstrom": {"Mg": [[9.77, 6.91, 6.43], [10.25, 2.7, 2.31], [1.27, 8.47, 0.63], [0.01, 10.51, 5.49], [0.2, 3.98, 6.98], [8.89, 2.13, 5.55], [3.39, 10.25, 5.08], [7.05, 4.9, 9.74], [6.01, 10.27, 7.61], [4.59, 1.49, 10.58], [6.98, 6.38, 4.18], [6.68, 9.52, 10.19], [4.25, 7.15, 10.41]], "O": [[5.26, 6.84, 3.31], [6.54, 5.4, 7.88], [2.04, 6.87, 3.8], [0.66, 2.98, 0.57], [6.39, 4.64, 4.77], [6.2, 1.72, 3.54], [0.91, 10.37, 0.91], [10.48, 4.84, 2.43], [5.66, 5.83, 0.18], [4.0, 3.56, 7.56], [8.56, 8.84, 0.14], [5.72, 8.53, 8.39], [1.04, 6.89, 6.92], [6.8, 2.94, 9.57], [3.64, 1.64, 4.97], [8.76, 0.35, 4.91], [7.91, 6.55, 2.5], [4.87, 0.87, 8.68], [7.11, 3.86, 1.55], [0.7, 7.88, 9.5], [2.04, 1.54, 8.86], [7.63, 0.02, 8.64], [1.32, 4.38, 5.37], [5.41, 10.24, 5.8], [10.6, 10.18, 7.5], [8.92, 1.29, 1.62], [3.72, 3.29, 0.15], [7.37, 9.29, 3.1], [8.96, 5.39, 10.24], [3.53, 0.92, 1.6], [5.34, 8.54, 0.69], [3.53, 6.67, 8.69], [7.07, 7.72, 5.56], [4.1, 6.38, 5.93], [1.53, 10.14, 4.28], [9.26, 5.02, 6.09], [1.43, 2.29, 3.05], [4.16, 9.39, 3.45], [6.18, 0.55, 0.68], [9.02, 3.09, 3.87], [10.02, 8.43, 5.23], [2.87, 9.45, 6.94], [7.1, 2.4, 6.61], [8.78, 7.59, 7.98], [2.66, 7.15, 1.1], [1.17, 4.48, 8.65], [3.99, 4.01, 2.84], [0.26, 1.96, 6.03], [0.04, 7.96, 2.08], [9.68, 2.8, 8.36]], "Zn": [[9.01, 9.45, 8.19], [4.28, 2.04, 3.13], [1.64, 6.32, 8.74], [7.39, 4.44, 6.44], [5.66, 1.54, 5.42], [1.92, 2.58, 4.96], [0.79, 8.36, 3.89], [5.08, 4.36, 1.23], [3.55, 7.65, 2.81], [8.75, 8.24, 2.15], [5.74, 8.79, 4.43], [1.42, 1.33, 0.03], [0.36, 1.42, 7.91], [4.56, 5.36, 7.56], [6.9, 7.28, 7.5], [1.89, 0.41, 2.63], [4.12, 7.97, 7.31], [1.16, 6.21, 2.16], [8.03, 1.89, 8.47], [1.18, 8.67, 7.65], [2.19, 6.1, 5.59], [6.25, 7.08, 1.6], [9.45, 7.24, 9.81], [5.06, 10.09, 1.89], [8.26, 9.11, 4.94], [4.53, 5.25, 4.31], [3.23, 0.39, 7.94], [2.39, 3.33, 1.67], [10.3, 3.99, 9.86], [10.24, 4.58, 4.36], [7.14, 3.45, 3.46], [9.57, 10.33, 0.78], [7.8, 0.61, 3.15], [2.78, 3.49, 9.04], [7.32, 2.1, 0.73], [8.73, 5.11, 1.58], [5.54, 2.67, 8.1]]}}, "density": {"method": "The volume that VASP's r²SCAN+rVV10 gave after the learned potential's quench.", "known_error": "It was 4% from the measured density (root mean square) in 45 oxide glasses and dense films.", "g_per_cm3": 4.92}, "thermal_conductivity": {"method": "Calculated by the harmonic theory of Allen and Feldman, in r²SCAN+rVV10 without spin, by our plane-wave PAW DFT code. That relaxed the cell's atoms again at its volume, to 0.003 eV/Å, and found its force constants by perturbation theory, at 500 eV and Γ. They were interpolated to 4×4×4 wavevectors, with the long-ranged forces of the Born charges. A mode's diffusivity sums its couplings to the others by the heat flux, and we gave that sum's delta function a Gaussian's standard deviation of 1.1 meV, which is four spacings of the lower half of the modes. The modes have Bose–Einstein statistics, and the structure is frozen at every temperature. Anharmonicity, the long free paths of sound waves, any electrons' heat and a film's interfaces are left out.", "known_error": "It usually reads low, and it failed its check on films. For about 55 bulk oxide glasses at room temperature, it gave a median 0.8 of the measured value, and 0.65 to 1.1 for eight in ten. About a quarter of those were measured as diffusivities, which we multiplied by our own heat capacities. For 19 oxide and nitride films the median was 0.8 too, but that range was 0.5 to 1.6, and it predicted the changes between one laboratory's films no better than assuming none. In–Zn and In–Ga–Zn oxides read 0.45 to 0.75, and no oxide of Hf or Zr could be checked. Other temperatures are nearly unchecked, and the cold values can be much lower still, as Si₃N₄'s was at 100 K.", "at_300_k_w_per_m_k": 0.812, "along_x_y_and_z_at_300_k_w_per_m_k": [0.85, 0.824, 0.761], "by_temperature_w_per_m_k": {"100 K": 0.465, "150 K": 0.603, "200 K": 0.699, "250 K": 0.766, "300 K": 0.812, "400 K": 0.867, "500 K": 0.897, "600 K": 0.914}}, "dielectric_response": {"method": "Perturbation theory in r²SCAN+rVV10 by our DFT code, on a shifted 2×2×2 mesh, with the ions' part from the harmonic modes at Γ. One soft mode can dominate that part in a cell.", "known_error": "These weren't themselves checked against measurements. In 356 oxide cells both constants were a median 2% above those of a method in VASP, whose static constant erred by about 25% against measured oxides. That one was 1.6 to 1.8 times too high for five of nine films with much La or Zr, and only 0.4 to 0.6 of the four highest measured constants, those of Nb₂O₅, SrTa₂O₆, LaLuO₃ and a bismuth borate.", "electronic_dielectric_constant": 3.93, "static_dielectric_constant": 10.9, "mean_born_charges_e": {"Mg": 1.97, "O": -2.0, "Zn": 2.02}}, "run_times": ["r²SCAN+rVV10 relaxation, perturbation theory with a field and Allen–Feldman sums in our DFT code (100 atoms): 617 s on 16 vCPUs (AMD EPYC)."]}